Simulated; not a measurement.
{"formula": "Y3GaO", "space_group": "Pm-3m", "property": "relaxed structure and formation energy", "method": {"name": "r²SCAN", "program": "dft", "known_error": "On compounds other than oxides and halides in our tests, it missed measured formation enthalpies by 0.06 eV per atom and volumes by 1.6% on average. Its competing phases and elements may have used one too. Put on one zero, their energies agreed within 0.13 meV per atom in nine of ten, but about one magnetic run in fifty ended in another state."}, "notes": ["A learned potential took the relaxation's first steps, and DFT finished it. No distortion of lower symmetry was looked for, except any that an order of spins or orbitals brings, so the crystal may be unstable against one.", "The hull is built from a list of measured and predicted phases of these elements, in the same method. Most of those were relaxed by a learned potential and then loosely by DFT, which in a few left the potential's cell as it was.", "In our tests the cohesive energies of 22 transition metals missed by 0.4 eV per atom on average, and a compound carries its elements' errors in proportion.", "The states at the Fermi level are averaged over about 0.1 eV.", "The formation energy is relative to hcp Y (ferromagnetic in r²SCAN, unlike the real metal; the moments lower that metal by about 40 meV per Y atom), α-Ga and O₂ molecules."], "structure": {"cell": {"a": 4.688}, "sites": [["Y", "3c", 0, 0.5, 0.5], ["Ga", "1a", 0, 0, 0], ["O", "1b", 0.5, 0.5, 0.5]], "relaxed_in": "r²SCAN", "before_relaxation": {"source": "a calculated one from the Alexandria database", "space_group": "Pm-3m", "cell": {"a": 4.718}, "sites": [["Y", "3c", 0, 0.5, 0.5], ["Ga", "1a", 0, 0, 0], ["O", "1b", 0.5, 0.5, 0.5]]}}, "values": {"formation_energy_eV_per_atom": -1.528, "energy_above_hull_meV_per_atom": 89, "cohesive_energy_eV_per_atom": 5.14, "band_gap_eV": 0.0, "states_at_fermi_level_per_eV_per_atom": 0.54, "unenhanced_sommerfeld_coefficient_mJ_per_K2_per_mol_of_atoms": 1.27, "density_g_per_cm3": 5.68, "volume_Å3_per_atom": 20.6, "magnetic_order": "none", "dimensions_of_bonding": 3, "is_polar": false, "nearest_neighbours_Å": {"Y–O": 2.34, "Y–Ga": 3.31}, "neighbours": {"Y": "2 O at 2.34 Å (180° apart), 8 Y at 3.31 Å and 4 Ga at 3.31 Å", "Ga": "12 Y at 3.31 Å [cuboctahedron]", "O": "6 Y at 2.34 Å [OY₆ octahedron]"}, "lowest_mixture_of_other_formulas": [{"formula": "Y3Ga2", "space_group": "I4/mcm", "share_of_atoms": 0.5, "formation_energy_eV_per_atom": -0.653, "structure_is_from": "the Materials Project"}, {"formula": "Y2O3", "space_group": "Ia-3", "share_of_atoms": 0.333, "formation_energy_eV_per_atom": -3.871, "structure_is_from": "the Materials Project"}, {"formula": "Y", "share_of_atoms": 0.167}], "energy_above_that_mixture_meV_per_atom": 89}, "notes_on_the_results": {"notes": ["Another structure of this formula, one from Alexandria in space group Cmcm, lies 53 meV per atom below the crystal. That structure has a formation energy of −1.581 eV per atom and 21.2 Å³ per atom, and is listed with 10 atoms in its primitive cell. On its own mesh of k-points, that structure's gap is zero in r²SCAN (a full calculation may find another magnetic order, and a gap that differs by about 1 eV).", "No lower state came from starting with parallel or opposed spins. The first, coarse run had moments, which died in the relaxation."]}, "run_times": {"relaxation_and_ground_state": ["The learned potential PET-MAD, first guess at the structure, which DFT may not use (5 atoms): 11 s on 4 vCPUs (AMD EPYC).", "r²SCAN single point, 11 runs: from 6 s (5 atoms, 500 k-points, light settings) to 25 s (10 atoms, 216 k-points, spin-polarised, light settings) on 4 vCPUs (AMD EPYC), summing to 2.1 min.", "r²SCAN relaxation (5 atoms, 500 k-points, spin-polarised, 4 steps): 12 s on 4 vCPUs (AMD EPYC).", "r²SCAN single point with band energies (5 atoms, 500 k-points, bands at 85 k-points): 8 s on 4 vCPUs (AMD EPYC).", "Together these used 11 vCPU-minutes."]}}